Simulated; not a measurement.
{"formula": "Mg2Cu5Zn5", "space_group": "Pmmm", "property": "relaxed structure and formation energy", "method": {"name": "r²SCAN", "program": "dft", "known_error": "On alloys and other crystals with few anions or none in our tests, it missed measured formation enthalpies by 0.05 eV per atom and volumes by 1.5% on average. Its competing phases and elements may have used any of our builds. Put on one zero, their energies agreed within 0.13 meV per atom in nine of ten, but about one magnetic run in fifty ended in another state."}, "notes": ["A learned potential took the relaxation's first steps, and DFT finished it. No distortion of lower symmetry was looked for, except any that an order of spins or orbitals brings, so the crystal may be unstable against one.", "The hull is built from a list of measured and predicted phases of these elements, in the same method. Most of those were relaxed by a learned potential and then loosely by DFT, which in a few left the potential's cell as it was.", "In our tests the cohesive energies of 22 transition metals missed by 0.4 eV per atom on average, and a compound carries its elements' errors in proportion.", "The states at the Fermi level are averaged over about 0.1 eV.", "A label such as Mg1 counts that element's sites, in the structure's order.", "The formation energy is relative to hcp Mg, fcc Cu and hcp Zn.", "Our list of phases has no other structure of this formula, so none was compared."], "structure": {"cell": {"a": 4.107, "b": 4.971, "c": 8.533}, "sites": [["Mg", "1a", 0, 0, 0], ["Mg", "1g", 0, 0.5, 0.5], ["Cu", "1d", 0.5, 0, 0.5], ["Cu", "2q", 0, 0, 0.3358], ["Cu", "2r", 0, 0.5, 0.1663], ["Zn", "1f", 0.5, 0.5, 0], ["Zn", "4v", 0.5, 0.2501, 0.2553]], "relaxed_in": "r²SCAN", "before_relaxation": {"source": "a calculated one from the Alexandria database", "space_group": "Pmmm", "cell": {"a": 4.188, "b": 5.047, "c": 8.592}, "sites": [["Mg", "1a", 0, 0, 0], ["Mg", "1g", 0, 0.5, 0.5], ["Cu", "1d", 0.5, 0, 0.5], ["Cu", "2q", 0, 0, 0.3369], ["Cu", "2r", 0, 0.5, 0.1658], ["Zn", "1f", 0.5, 0.5, 0], ["Zn", "4v", 0.5, 0.25, 0.2559]]}}, "values": {"formation_energy_eV_per_atom": -0.1, "energy_above_hull_meV_per_atom": 59, "cohesive_energy_eV_per_atom": 2.62, "band_gap_eV": 0.0, "states_at_fermi_level_per_eV_per_atom": 0.34, "unenhanced_sommerfeld_coefficient_mJ_per_K2_per_mol_of_atoms": 0.79, "density_g_per_cm3": 6.61, "volume_Å3_per_atom": 14.52, "magnetic_order": "none", "dimensions_of_bonding": 3, "is_polar": false, "nearest_neighbours_Å": {"Cu–Zn": 2.43, "Cu–Cu": 2.49, "Mg–Cu": 2.85}, "neighbours": {"Mg1": "6 Cu (4 at 2.86 and 2 at 2.87 Å) and 12 Zn (4 at 3.22 and 8 at 3.24 Å)", "Mg2": "10 Cu (6 at 2.85 and 4 at 3.22 Å) and 8 Zn at 3.18 Å", "Cu1": "4 Zn at 2.43 Å, 4 Cu at 2.49 Å and 4 Mg at 3.22 Å [distorted icosahedron]", "Cu2": "5 Cu (2 at 2.49, 1 at 2.80 and 2 at 2.88 Å), 4 Zn at 2.50 Å and 3 Mg (2 at 2.85 and 1 at 2.87 Å)", "Cu3": "6 Zn (2 at 2.50 and 4 at 2.52 Å), 3 Cu (1 at 2.84 and 2 at 2.88 Å) and 3 Mg (1 at 2.85 and 2 at 2.86 Å)", "Zn1": "4 Cu at 2.50 Å, 4 Zn at 2.51 Å and 4 Mg at 3.22 Å [distorted icosahedron]", "Zn2": "5 Cu (1 at 2.43, 2 at 2.50 and 2 at 2.52 Å), 3 Zn (1 at 2.48, 1 at 2.49 and 1 at 2.51 Å) and 4 Mg (2 at 3.18 and 2 at 3.24 Å) [distorted icosahedron]"}, "lowest_mixture_of_other_formulas": [{"formula": "MgCuZn", "space_group": "Imma", "share_of_atoms": 0.5, "formation_energy_eV_per_atom": -0.208, "structure_is_from": "the Materials Project"}, {"formula": "Cu5Zn8", "space_group": "I-43m", "share_of_atoms": 0.342, "formation_energy_eV_per_atom": -0.126, "structure_is_from": "the Materials Project"}, {"formula": "Cu3Zn", "space_group": "Pm-3m", "share_of_atoms": 0.158, "formation_energy_eV_per_atom": -0.076, "structure_is_by_analogy": true}], "energy_above_that_mixture_meV_per_atom": 59}, "notes_on_the_results": {"notes": ["No lower state came from starting with parallel spins."]}, "run_times": {"relaxation_and_ground_state": ["The learned potential PET-MAD, first guess at the structure, which DFT may not use (12 atoms): 12 s on 4 vCPUs (Intel Xeon).", "r²SCAN single point, 5 runs (12 atoms): from 11 s (180 k-points, light settings) to 40 s (504 k-points) on 4 vCPUs, summing to 91 s.", "r²SCAN relaxation, 2 runs (12 atoms): 11 s (240 k-points, 5 steps) and 11 s (504 k-points, 4 steps) on 16 vCPUs (AMD EPYC).", "r²SCAN single point with band energies (12 atoms, 252 k-points, bands at 236 k-points): 10 s on 16 vCPUs (AMD EPYC).", "Together these used 15 vCPU-minutes."]}}